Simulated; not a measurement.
{"formula": "VCu2Au8", "space_group": "C2/m", "property": "magnetic ground state among collinear orders", "method": {"name": "r²SCAN", "program": "dft", "known_error": "On metals of V to Ni other than oxides and halides in our tests, it told rightly whether a magnet has a net moment or is an antiferromagnet in 82 of 96, made strong magnets' net moments 14% too large on average, and gave moments to 13 of 22 that have no magnetic order. Its competing phases and elements may have used any of our builds. Put on one zero, their energies agreed within 0.13 meV per atom in nine of ten, but about one magnetic run in fifty ended in another state."}, "notes": ["The moments are spins alone, and a site's is that within a sphere whose radius is about 0.4 of its atom's shortest bond.", "The values with spin–orbit coupling rest on a further run, with no atom moved and the spins started along c. All the others leave it out.", "Plain r²SCAN's moments in the antiferromagnetic metals that we tested were about right where the measured ones are large, but 1 to 2 μB too high where those are about 2 μB or less. Plain r²SCAN also gives moments, small or large, to many metals that have no magnetic order."], "caution": "Some of these results are doubtful; see the notes after them.", "structure": {"cell": {"a": 15.342, "b": 4.741, "c": 4.982, "beta": 95.35}, "sites": [["V", "2a", 0, 0, 0], ["Cu", "4i", 0.368, 0, 0.1739], ["Au", "4i", 0.0922, 0, 0.5504], ["Au", "4i", 0.184, 0, 0.071], ["Au", "4i", 0.2794, 0, 0.6171], ["Au", "4i", 0.4586, 0, 0.741]], "relaxed_in": "r²SCAN", "starting_structure": "a calculated one from the Alexandria database"}, "values": {"magnetic_order": "antiferromagnetic", "kind_of_order_is_decided_in_this_method": true, "net_moment_μB_per_formula_unit": 0.0, "site_moments_μB": {"V": [2.28, -2.28]}, "with_spin_orbit": {"sizes_of_spin_moments_μB": {"V": 2.25}}, "without_it_on_the_same_k_points": {"sizes_of_spin_moments_μB": {"V": 2.28}}, "list_of_orders": [{"order": "the ground state's order (spins opposed in none of the V–V pairs at 4.77 Å, all at 4.95 Å and all at 8.06 Å)", "energy_meV_per_magnetic_atom": -41}, {"order": "spins opposed in all of the V–V pairs at 4.77 Å, all at 4.95 Å and half at 8.06 Å", "energy_meV_per_magnetic_atom": -40}, {"order": "spins opposed in none of the V–V pairs at 4.77 Å, all at 4.95 Å and none at 8.06 Å", "energy_meV_per_magnetic_atom": -27}, {"order": "spins opposed in all of the V–V pairs at 4.77 Å, none at 4.95 Å and half at 8.06 Å", "energy_meV_per_magnetic_atom": -23}, {"order": "parallel spins", "energy_meV_per_magnetic_atom": 0}]}, "ground_state": {"method": "r²SCAN", "program": "dft", "energy_above_hull_meV_per_atom": 52}, "notes_on_the_results": {"notes": ["By their coarse meshes of k-points, the list's energies can be several meV off.", "Spins are parallel out to 4.74 Å, and opposed in all of the V–V pairs at 4.98 Å and in all at 6.88 Å.", "This is the lowest state found from seven collinear starts. The list's distances and energies, per V, are from rougher runs with fewer k-points, on the structure relaxed from parallel spins. With the two compared states relaxed and with the full k-points, this state lies 50 meV per V below parallel spins. The list leaves out further states, from −5.7 up."]}}